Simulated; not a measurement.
{"formula": "GdMnTeO6", "space_group": "C2/c", "property": "magnetic ground state among collinear orders", "method": {"name": "r²SCAN+U (U = 1.7 eV on Mn)", "program": "dft", "known_error": "On oxides and halides with a U in our tests, it told rightly whether a magnet has a net moment or is an antiferromagnet in 158 of 184, missed measured ordered moments by 0.3 μB on average, and gave an order to 10 of 11 that really have none. Its competing phases and elements may have used any of our builds. Put on one zero, their energies agreed within 0.13 meV per atom in nine of ten, but about one magnetic run in fifty ended in another state."}, "notes": ["The moments are spins alone, and a site's is that within a sphere whose radius is about 0.4 of its atom's shortest bond.", "A label such as O2 counts that element's sites, in the structure's order.", "The values with spin–orbit coupling rest on a further run, with no atom moved and the spins started along c. All the others leave it out.", "In our tests on oxides, the gap in r²SCAN with a U missed measured ones by 0.5 eV on average, and was about as often too wide as too narrow.", "With a U, an order of the d orbitals can distort a crystal far more than it really does."], "caution": "Some of these results are doubtful; see the notes after them.", "structure": {"cell": {"a": 5.3, "b": 8.764, "c": 9.883, "beta": 91.49}, "sites": [["Gd", "4a", 0, 0, 0], ["Mn", "4e", 0, 0.3291, 0.25], ["Te", "4e", 0, 0.6659, 0.25], ["O", "8f", 0.1331, 0.4972, 0.3578], ["O", "8f", 0.1583, 0.1904, 0.8665], ["O", "8f", 0.1903, 0.1745, 0.3525]], "relaxed_in": "r²SCAN+U (U = 1.7 eV on Mn)", "starting_structure": "a calculated one from the Open Quantum Materials Database"}, "values": {"magnetic_order": "ferromagnetic", "kind_of_order_is_decided_in_this_method": false, "net_moment_μB_per_formula_unit": 11.0, "magnetisation_T": 1.12, "site_moments_μB": {"Gd": 6.87, "Mn": 3.37, "O2": 0.05}, "with_spin_orbit": {"sizes_of_spin_moments_μB": {"Gd": 6.84, "Mn": 3.36}, "net_spin_moment_μB_per_formula_unit": 10.97}, "without_it_on_the_same_k_points": {"sizes_of_spin_moments_μB": {"Gd": 6.87, "Mn": 3.36}, "net_spin_moment_μB_per_formula_unit": 11.0}, "list_of_orders": [{"order": "spins opposed in all of the Mn–Mn pairs at 5.12 Å, all at 5.72 Å, none of the Gd–Gd pairs at 4.94 Å and all of the Gd–Mn pairs at 3.80 Å", "energy_meV_per_magnetic_atom": -0.1}, {"order": "parallel spins", "energy_meV_per_magnetic_atom": 0}, {"order": "spins opposed in all of the Mn–Mn pairs at 5.12 Å, none at 5.72 Å, all of the Gd–Gd pairs at 4.94 Å and half of the Gd–Mn pairs at 3.80 Å", "energy_meV_per_magnetic_atom": 0.3}, {"order": "Gd opposed to Mn (spins opposed in none of the Mn–Mn pairs at 5.12 Å, none at 5.72 Å, none of the Gd–Gd pairs at 4.94 Å and all of the Gd–Mn pairs at 3.80 Å)", "energy_meV_per_magnetic_atom": 1.0}]}, "ground_state": {"method": "r²SCAN+U", "program": "dft", "energy_above_hull_meV_per_atom": 0}, "notes_on_the_results": {"notes": ["By their coarse meshes of k-points, the list's energies can be several meV off.", "The crystal's relaxation began in space group P-31c with 18 atoms in the primitive cell, and didn't keep that symmetry.", "The magnetic order is undecided, since the lowest states are too close to rank with confidence. One of them has opposed spins and no net moment, and the values are for another.", "No state is clearly lower than this one, of those found from 11 collinear starts. The list's distances and energies, per Gd or Mn atom, are from rougher runs with fewer k-points, on the structure relaxed from parallel spins. With the full k-points, and relaxed only where that promised a gain, the best other state lies 0.1 meV per Gd or Mn atom lower. That is so slight that parallel spins are shown by convention. The gap depends on the order: in r²SCAN+U and on the same k-points, another state, with opposed spins and no net moment, has a gap that is 0.16 eV wider. In the rougher runs, an opposed order at +0.3 meV per Gd or Mn atom has a gap in r²SCAN+U that is 0.34 eV wider than parallel spins'. The list leaves out further states, from +0.5 up.", "The electrons with a U may settle in several states, and this is the lowest that a search found in this cell. The orbitals with a U have less symmetry than the starting structure, and the atoms were free to follow. A run that starts from free atoms' orbitals, with high parallel spins, ends instead in a metal. That lies 9 meV per atom above the lowest state that a search of the orbitals finds, with both on a starting guess that a learned potential had relaxed and DFT hadn't."]}}